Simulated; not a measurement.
{"series": "Wet etching of Ge(OH)–Si at a corner of a ten-atom cage cut from silicon and capped with H, as on a (111) face, with Si elsewhere, with 3 further water molecules", "what_changes": "the etchant", "about": "These values are gathered from the members' own records, and the series may have further members that aren't given here. A pair of members is compared in the methods that have both. The methods disagree on it if two put it in opposite orders, each by more than any stated margin, and it's otherwise too close to tell if one is within that margin. Signs are counted likewise. A percentage is null where the mean size is within the margin. Agreement between methods doesn't show that they're right.", "quantities": [{"quantity": "the free-energy barrier at 25 °C, in kJ/mol, as the largest rise from the separate reactants, their complex or an intermediate", "methods_and_checks": ["Each cluster is a free molecule, whose name gives the bond that breaks after a dash, or as atoms 1 and 2 of its SMILES, and one step's rate isn't a film's etch rate. The functionals' values are def2-TZVPD single points by PySCF 2.15.1, in SMD water unless another continuum is named, on B3LYP-D4's structures, which a learned potential proposed, and with B3LYP-D4's vibrations. Any CCSD(T) is Psi4 1.11's DLPNO, with MP2's correction to the basis limit and ωB97M-V's solvation. The separate reactants are the cluster alone, and the etchant with its waters, each at 1 mol/L but for water, which is pure. Every method's barrier is along the path whose top is the lowest found by ωB97M-V, though it may start from a minimum beside that path, and every method's highest free energy is on that same path, which needn't be the lowest by the other methods. These calculations missed their check against measurements. ωB97M-V's barriers are 13 kJ/mol (17%) off on average for molecules in water, and order 49 of 53 clearly different pairs rightly, but its differences are about as far off as the measured ones are large. Against films' etch rates it's 27 kJ/mol (30%) off for Si, Ge and their compounds, and 44 (54%) too low for metals' oxides. It orders only 24 of 35 clear pairs of films rightly, and wrongly makes nitride faster than silica in dilute HF, and Ge slower than Si in H₂O₂.", {"for": ["OH⁻"], "about": "Water's own path also runs in such a bath, so a barrier above water's doesn't mean that this etchant slows the step."}, {"for": ["H₂O₂, as an oxidant", "HO₂⁻, as an oxidant", "peracetic acid, as an oxidant"], "about": "In our oxidations by peroxides, ωB97M-V is on average 14 kJ/mol (about 12% of the barrier) above CCSD(T) at 100 highest saddles whose O–O is over 1.7 Å, by up to 49, but on average level with it at 292 shorter ones. So a barrier with a long O–O is probably too high, and its choice between two mechanisms with unlike O–O lengths is unreliable."}, {"for": ["H₂O₂, as an oxidant", "HO₂⁻, as an oxidant", "peracetic acid, as an oxidant"], "about": "The products' complex is the lowest oxidised form that was found, which may lie further steps beyond the last saddle."}], "members": [{"member": "water", "note": "Direct.", "ωB97M-V": 150.5, "PBE0-D3(BJ)": 147.1, "r²SCAN-D4": 141.9, "LC-ωPBE-D3(BJ)": 165.3, "ωB97M-V in C-PCM": 162.1}, {"member": "OH⁻", "note": "Associative.", "ωB97M-V": 97.1, "PBE0-D3(BJ)": 95.9, "r²SCAN-D4": 82.8, "LC-ωPBE-D3(BJ)": 112.4, "ωB97M-V in C-PCM": 92.2}, {"member": "HF", "note": "Direct.", "ωB97M-V": 152.4, "PBE0-D3(BJ)": 154.3, "r²SCAN-D4": 146.7, "LC-ωPBE-D3(BJ)": 171.8, "ωB97M-V in C-PCM": 160.2}, {"member": "F⁻", "note": "Direct.", "ωB97M-V": 148.3, "PBE0-D3(BJ)": 146.6, "r²SCAN-D4": 130.1, "LC-ωPBE-D3(BJ)": 167.5, "ωB97M-V in C-PCM": 145.4}, {"member": "HF₂⁻", "note": "Direct. Its record lists a doubt.", "ωB97M-V": 154.9, "PBE0-D3(BJ)": 156.7, "r²SCAN-D4": 140.9, "LC-ωPBE-D3(BJ)": 177.5, "ωB97M-V in C-PCM": 157.9}, {"member": "H₂O₂, as an oxidant", "note": "Oxidation in several steps.", "ωB97M-V": 86.5, "PBE0-D3(BJ)": 85.7, "LC-ωPBE-D3(BJ)": 121.3, "ωB97M-V in C-PCM": 85.4}, {"member": "HO₂⁻, as an oxidant", "note": "Oxidation in several steps.", "ωB97M-V": 42.8, "PBE0-D3(BJ)": 41.4, "r²SCAN-D4": 35.5, "LC-ωPBE-D3(BJ)": 77.4, "ωB97M-V in C-PCM": 37.6}, {"member": "peracetic acid, as an oxidant", "note": "Oxidation in several steps.", "ωB97M-V": 77.3, "PBE0-D3(BJ)": 74.7, "r²SCAN-D4": 68.8, "LC-ωPBE-D3(BJ)": 98.9, "ωB97M-V in C-PCM": 81.3}]}, {"quantity": "the path's highest free energy above the separate reactants at 25 °C, in kJ/mol", "methods_and_checks": ["Each cluster is a free molecule, whose name gives the bond that breaks after a dash, or as atoms 1 and 2 of its SMILES, and one step's rate isn't a film's etch rate. The functionals' values are def2-TZVPD single points by PySCF 2.15.1, in SMD water unless another continuum is named, on B3LYP-D4's structures, which a learned potential proposed, and with B3LYP-D4's vibrations. Any CCSD(T) is Psi4 1.11's DLPNO, with MP2's correction to the basis limit and ωB97M-V's solvation. The separate reactants are the cluster alone, and the etchant with its waters, each at 1 mol/L but for water, which is pure. Every method's barrier is along the path whose top is the lowest found by ωB97M-V, though it may start from a minimum beside that path, and every method's highest free energy is on that same path, which needn't be the lowest by the other methods. These calculations missed their check against measurements. ωB97M-V's barriers are 13 kJ/mol (17%) off on average for molecules in water, and order 49 of 53 clearly different pairs rightly, but its differences are about as far off as the measured ones are large. Against films' etch rates it's 27 kJ/mol (30%) off for Si, Ge and their compounds, and 44 (54%) too low for metals' oxides. It orders only 24 of 35 clear pairs of films rightly, and wrongly makes nitride faster than silica in dilute HF, and Ge slower than Si in H₂O₂.", {"for": ["OH⁻"], "about": "Water's own path also runs in such a bath, so a barrier above water's doesn't mean that this etchant slows the step."}, {"for": ["H₂O₂, as an oxidant", "HO₂⁻, as an oxidant", "peracetic acid, as an oxidant"], "about": "In our oxidations by peroxides, ωB97M-V is on average 14 kJ/mol (about 12% of the barrier) above CCSD(T) at 100 highest saddles whose O–O is over 1.7 Å, by up to 49, but on average level with it at 292 shorter ones. So a barrier with a long O–O is probably too high, and its choice between two mechanisms with unlike O–O lengths is unreliable."}, {"for": ["H₂O₂, as an oxidant", "HO₂⁻, as an oxidant", "peracetic acid, as an oxidant"], "about": "The products' complex is the lowest oxidised form that was found, which may lie further steps beyond the last saddle."}], "members": [{"member": "water", "ωB97M-V": 150.5, "PBE0-D3(BJ)": 147.1, "r²SCAN-D4": 141.9, "LC-ωPBE-D3(BJ)": 165.3, "ωB97M-V in C-PCM": 162.1}, {"member": "OH⁻", "ωB97M-V": 97.1, "PBE0-D3(BJ)": 95.9, "r²SCAN-D4": 80.7, "LC-ωPBE-D3(BJ)": 112.4, "ωB97M-V in C-PCM": 92.2}, {"member": "HF", "ωB97M-V": 152.4, "PBE0-D3(BJ)": 154.3, "r²SCAN-D4": 146.7, "LC-ωPBE-D3(BJ)": 171.8, "ωB97M-V in C-PCM": 160.2}, {"member": "F⁻", "ωB97M-V": 148.3, "PBE0-D3(BJ)": 146.6, "r²SCAN-D4": 130.1, "LC-ωPBE-D3(BJ)": 167.5, "ωB97M-V in C-PCM": 145.4}, {"member": "HF₂⁻", "ωB97M-V": 154.9, "PBE0-D3(BJ)": 156.7, "r²SCAN-D4": 140.9, "LC-ωPBE-D3(BJ)": 177.5, "ωB97M-V in C-PCM": 157.9}, {"member": "H₂O₂, as an oxidant", "ωB97M-V": 86.5, "PBE0-D3(BJ)": 85.7, "LC-ωPBE-D3(BJ)": 121.3, "ωB97M-V in C-PCM": 85.4}, {"member": "HO₂⁻, as an oxidant", "ωB97M-V": 42.8, "PBE0-D3(BJ)": 41.4, "r²SCAN-D4": 35.5, "LC-ωPBE-D3(BJ)": 77.4, "ωB97M-V in C-PCM": 37.6}, {"member": "peracetic acid, as an oxidant", "ωB97M-V": 77.3, "PBE0-D3(BJ)": 74.7, "r²SCAN-D4": 68.8, "LC-ωPBE-D3(BJ)": 98.9, "ωB97M-V in C-PCM": 81.3}]}, {"quantity": "the free energy of the whole reaction with the neutral reagent, between separate molecules with no explicit water at 25 °C, in kJ/mol", "methods_and_checks": ["Each cluster is a free molecule, whose name gives the bond that breaks after a dash, or as atoms 1 and 2 of its SMILES, and one step's rate isn't a film's etch rate. The functionals' values are def2-TZVPD single points by PySCF 2.15.1, in SMD water unless another continuum is named, on B3LYP-D4's structures, which a learned potential proposed, and with B3LYP-D4's vibrations. Any CCSD(T) is Psi4 1.11's DLPNO, with MP2's correction to the basis limit and ωB97M-V's solvation. The separate reactants are the cluster alone, and the etchant with its waters, each at 1 mol/L but for water, which is pure.", "Against eight measured equilibria, ωB97M-V's net reactions are 28 kJ/mol (109%) too favourable for the four in which HF replaces a borate's OH, and 6 (47%) off on average for the rest.", {"for": ["HF"], "about": "Against the NBS tables (Wagman et al., J. Phys. Chem. Ref. Data 11, Suppl. 2, 1982), ωB97M-V in SMD hydrates a lone HF 14 kJ/mol (43%) too weakly, and a water 4 kJ/mol (16%) too strongly, which by itself makes the side with HF too high."}], "members": [{"member": "water", "ωB97M-V": 11.7, "PBE0-D3(BJ)": 27.9, "r²SCAN-D4": 14.4, "LC-ωPBE-D3(BJ)": 24.2, "ωB97M-V in C-PCM": 13.1}, {"member": "HF", "ωB97M-V": -18.0, "PBE0-D3(BJ)": 0.3, "r²SCAN-D4": -16.4, "LC-ωPBE-D3(BJ)": -4.7, "ωB97M-V in C-PCM": -14.8}, {"member": "H₂O₂, as an oxidant", "ωB97M-V": -422.3, "PBE0-D3(BJ)": -400.2, "r²SCAN-D4": -414.0, "LC-ωPBE-D3(BJ)": -414.2, "ωB97M-V in C-PCM": -421.9}, {"member": "peracetic acid, as an oxidant", "ωB97M-V": -425.6, "PBE0-D3(BJ)": -401.2, "r²SCAN-D4": -407.9, "LC-ωPBE-D3(BJ)": -418.6, "ωB97M-V in C-PCM": -423.4}], "agreement": {"margin": 4.0, "all methods": {"on_each_member's_sign": {"agree": 3, "disagree": 0, "too_close_to_tell": 1}, "on_each_pair's_order": {"agree": 5, "disagree": 1}}, "PBE0-D3(BJ) against ωB97M-V": {"on_each_member's_sign": {"agree": 3, "disagree": 0, "too_close_to_tell": 1}, "on_each_pair's_order": {"agree": 5, "disagree": 0, "too_close_to_tell": 1}, "mean_difference": 20.3, "mean_absolute_difference_as_percent_of_the_mean_size": 9.2, "mean_absolute_difference_in_changes_between_members_as_percent_of_their_mean_size": 1.7}, "r²SCAN-D4 against ωB97M-V": {"on_each_member's_sign": {"agree": 4, "disagree": 0}, "on_each_pair's_order": {"agree": 5, "disagree": 0, "too_close_to_tell": 1}, "mean_difference": 7.58, "mean_absolute_difference_as_percent_of_the_mean_size": 3.5, "mean_absolute_difference_in_changes_between_members_as_percent_of_their_mean_size": 3.1}, "LC-ωPBE-D3(BJ) against ωB97M-V": {"on_each_member's_sign": {"agree": 4, "disagree": 0}, "on_each_pair's_order": {"agree": 5, "disagree": 0, "too_close_to_tell": 1}, "mean_difference": 10.2, "mean_absolute_difference_as_percent_of_the_mean_size": 4.7, "mean_absolute_difference_in_changes_between_members_as_percent_of_their_mean_size": 1.4}, "ωB97M-V in C-PCM against ωB97M-V": {"on_each_member's_sign": {"agree": 4, "disagree": 0}, "on_each_pair's_order": {"agree": 5, "disagree": 0, "too_close_to_tell": 1}, "mean_difference": 1.8, "mean_absolute_difference_as_percent_of_the_mean_size": 0.8, "mean_absolute_difference_in_changes_between_members_as_percent_of_their_mean_size": 0.5}}}]}